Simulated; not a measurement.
{"formula": "Hf4Rh5Pt", "space_group": "C2/m", "property": "optical response and colour of a metal", "method": {"name": "r²SCAN", "program": "dft", "known_error": "In our tests on 21 metals, its reflectance near 633 nm missed the measured one by 4 percentage points in the median, but by 19 to 28 in copper, TiN and AuAl₂, and in an earlier test by 38 in VN."}, "notes": ["The spectrum is that of independent particles, without local fields or spin–orbit coupling. The free electrons' damping isn't calculated, but taken as 0.1 eV. The transitions between bands are smeared by 0.1 eV, and their lifetimes, which would smooth peaks and dips, are left out.", "A reflectance is a flat surface's at normal incidence, and the colour is that of its mirror reflection in daylight. They and ε are means over polarisations. The film is free-standing and has that mean ε, and the sunlight is AM1.5G. The sphere is far smaller than the wavelength, and a value for a range is a mean over photon energy.", "The lowest plasmon is taken as the first energy at which ε₁ rises through zero with an ε₂ under 2, or under 5 if that zero is sharp."], "values": {"unscreened_plasma_energy_of_free_electrons_eV": 3.03, "least_unscreened_plasma_energy_over_polarisations_eV": 2.72, "polarisation_of_plasmon_and_onset": "in the direction in which the crystal conducts best", "lowest_plasmon_eV": null, "interband_onset_eV": null, "reflectance_percent": {"450 nm": 46, "550 nm": 51, "633 nm": 52, "650 nm": 52}, "permittivity_at_633_nm": {"ε1": 5.4, "ε2": 22}, "interband_ε2": {"0.5 eV": 58, "0.75 eV": 42, "1 eV": 36, "1.25 eV": 33, "1.5 eV": 27, "2 eV": 22, "3 eV": 17, "5 eV": 14}, "colour_CIELAB": {"L*": 76, "a*": -1, "b*": 4, "C*": 4}, "sunlight_absorbed_by_an_opaque_piece_percent": 45, "daylight_through_a_10_nm_film_percent": 22, "width_of_hyperbolic_range_eV": 0.0, "absorption_of_a_small_sphere_in_water_um2_per_um3": {"400 to 700 nm": 12, "700 to 1350 nm": 4.5}, "mean_interband_ε2_from_800_to_2500_nm": 38}, "structure": {"cell": {"a": 14.745, "b": 4.27, "c": 5.575, "beta": 109.79}, "sites": [["Hf", "4i", 0.1988, 0, 0.6272], ["Hf", "4i", 0.4161, 0, 0.1499], ["Rh", "2a", 0, 0, 0], ["Rh", "4i", 0.2057, 0, 0.12], ["Rh", "4i", 0.3861, 0, 0.6435], ["Pt", "2c", 0, 0, 0.5]], "relaxed_in": "r²SCAN", "starting_structure": "a guess, made by putting other elements into another crystal's structure, and relaxing or resizing it with learned potentials"}, "ground_state": {"method": "r²SCAN", "program": "dft", "energy_above_hull_meV_per_atom": 13, "magnetic_order": "none"}, "notes_on_the_results": {"notes": ["The free electrons' plasma energy is 3.03 eV (3.4 at 4° from c, 3.0 nearly perpendicular to the bc plane and 2.7 along b). The plasmon is given for light polarised in the direction in which the crystal conducts best. That polarisation's ε₁ first rises through zero at 0.58 eV, but with an ε₂ of 53 that is too damped to count as a plasmon. That polarisation has no plasmon up to 24 eV.", "For light polarised in the direction in which the crystal conducts best, the ε₂ of the transitions between bands is already over 1 at 0.3 eV, the lowest energy that is looked at, so no onset is given.", "At 633 nm, depending on the polarisation, the reflectance runs from 50 to 54%, a contrast of 5 points by the unrounded values.", "The absorption of a small sphere of it in water has no strong, clear peak between 0.5 and 5 eV, but rises to 36 μm² per μm³ by 5 eV. The sphere's plasmon needs ε₁ near −3.5 and a small ε₂.", "From 3.90 eV to 5.07 eV, ε₁ is negative for one polarisation and positive for another, and that is the widest of several such stretches. But to count as hyperbolic it has to be larger in size than ε₂ in both, and no such range is 0.05 eV wide. Within that stretch it comes nearest at 4.78 eV, where ε is −1.7 + 17i at 30° from c and 1.5 + 15i at 50° from a."]}, "run_times": {"this_property": ["r²SCAN single point with independent-particle optics (10 atoms, 384 k-points, 205 bands, k·p interpolation between the k-points): 96 s on 16 vCPUs (Intel Xeon)."]}}